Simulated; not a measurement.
{"formula": "La2Ni3PtP4", "space_group": "P-4m2", "property": "electric field gradients and quadrupole couplings", "method": {"name": "r²SCAN", "program": "our DFT code", "known_error": "In our tests on 74 crystals, 83 quadrupole couplings of various elements lay typically 10% from the measured ones, and within 25% four times in five, though small ones can be far off."}, "notes": ["The gradients are for atoms at rest. Vzz is the tensor's principal value of largest size. A coupling is the size of eQVzz/h, for the isotope's tabulated quadrupole moment Q (Stone, IAEA, INDC(NDS)-0833, 2021). A site's number counts its element's sites in the structure's order.", "Spin–orbit coupling is left out, which can move the gradients at and beside Pt. In our tests it moved some heavy elements' by next to nothing, and Bi's in Bi₂Se₃ by over half."], "caution": "Some of these results are doubtful; see the notes after them.", "structure": {"cell": {"a": 4.153, "c": 9.317}, "sites": [["La", "2g", 0, 0.5, 0.2582], ["Ni", "1a", 0, 0, 0], ["Ni", "2g", 0, 0.5, 0.6075], ["Pt", "1b", 0.5, 0.5, 0], ["P", "1c", 0.5, 0.5, 0.5], ["P", "1d", 0, 0, 0.5], ["P", "2g", 0, 0.5, 0.8628]], "relaxed_in": "r²SCAN", "starting_structure": "a calculated one from the Alexandria database"}, "values": {"sites": {"La": {"Vzz_1e21_V_per_m2": -2.24, "asymmetry": 0.58, "Vzz_axis": "along c (towards a neighbouring Ni)", "isotope": "139La", "quadrupole_coupling_size_MHz": 11.2, "highest_NQR_line_MHz": 2.31}, "Ni1": {"Vzz_1e21_V_per_m2": 1.68, "asymmetry": 0.0, "isotope": "61Ni", "quadrupole_coupling_size_MHz": 6.56, "highest_NQR_line_MHz": 3.28}, "Ni2": {"Vzz_1e21_V_per_m2": 0.31, "asymmetry": 0.66, "isotope": "61Ni", "quadrupole_coupling_size_MHz": 1.2, "highest_NQR_line_MHz": 0.643}, "Pt": {"Vzz_1e21_V_per_m2": null}, "P1": {"Vzz_1e21_V_per_m2": -5.2, "asymmetry": 0.0}, "P2": {"Vzz_1e21_V_per_m2": -5.35, "asymmetry": 0.0}, "P3": {"Vzz_1e21_V_per_m2": -1.84, "asymmetry": 0.07}}}, "ground_state": {"method": "r²SCAN", "program": "our DFT code", "energy_above_hull_meV_per_atom": 61, "magnetic_order": "none"}, "notes_on_the_results": {"notes": ["In 10²¹ V/m², Vzz comes out as −1.73 (asymmetry 0.00) at Pt. That isn't given as a value, since it's what is left of large parts that cancel, on which our codes have disagreed.", "The gradient at Ni1 and Ni2 is less sure than the known error says. In our repeats of gradients over 0.3 × 10²¹ V/m² that passed our other checks, our DFT code's and VASP's sizes differed by over a quarter at 17 of 48 sites of Ni and 12 of 44 of Ir, against 4% of all others.", "At Ni1, Ni2, P1, P2 and P3, a coarser mesh of k-points may change the gradient by up to a quarter, or by 0.04 × 10²¹ V/m² where it is small."]}, "run_times": {"this_property": ["Our DFT code, r²SCAN single point with electric field gradients (10 atoms, 2,352 k-points): 27 s on 16 vCPUs (AMD EPYC).", "Our DFT code, r²SCAN single point with electric field gradients (10 atoms, 1,152 k-points): 67 s on 4 vCPUs (AMD EPYC).", "Together these used 12 vCPU-minutes."]}}